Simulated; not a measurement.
{"formula": "CoV3(PO4)4", "space_group": "P1", "property": "band gap", "method": {"name": "HSE06, without phonons or spin–orbit coupling", "program": "dft", "known_error": "In our tests on 44 magnetic insulators of 3d metals, HSE06 missed the measured gap, mostly an edge of absorption, by 0.7 eV on average, and was usually too wide."}, "notes": ["The least direct gap is taken within one spin.", "HSE06 can hold up moments and open a false gap in a compound that is really a metal, as many with one d electron or a mixed valence are.", "Coordinates of k are in the reciprocal axes of the conventional cell.", "The remaining notes are on the crystal's structure and ground state.", "r²SCAN+U can choose the wrong magnetic order, or give one to a crystal that really has none.", "With a U, an order of the d orbitals can distort a crystal far more than it really does."], "caution": "The crystal's structure or ground state is in some doubt; see the notes after the results.", "structure": {"cell": {"a": 4.807, "b": 5.765, "c": 9.841, "alpha": 89.94, "beta": 89.31, "gamma": 89.82}, "sites": [["Co", "1a", 0, 0, 0], ["V", "1a", 0.0989, 0.5007, 0.5464], ["V", "1a", 0.5018, 0.5018, 0.0581], ["V", "1a", 0.5988, 0.0053, 0.5094], ["P", "1a", 0.1653, 0.9966, 0.6854], ["P", "1a", 0.4842, 0.0015, 0.1899], ["P", "1a", 0.6713, 0.5045, 0.3692], ["P", "1a", 0.9399, 0.5, 0.8768], ["O", "1a", 0.225, 0.005, 0.8339], ["O", "1a", 0.2488, 0.5016, 0.9102], ["O", "1a", 0.3147, 0.2029, 0.6062], ["O", "1a", 0.3151, 0.789, 0.6116], ["O", "1a", 0.3439, 0.2162, 0.1161], ["O", "1a", 0.3437, 0.7895, 0.114], ["O", "1a", 0.3617, 0.5026, 0.3959], ["O", "1a", 0.3977, 0.9968, 0.3382], ["O", "1a", 0.7357, 0.5022, 0.217], ["O", "1a", 0.7786, 0.7022, 0.9485], ["O", "1a", 0.7795, 0.2993, 0.9497], ["O", "1a", 0.7928, 0.0007, 0.1721], ["O", "1a", 0.8181, 0.7112, 0.4416], ["O", "1a", 0.8198, 0.2984, 0.4436], ["O", "1a", 0.8566, 0.995, 0.6561], ["O", "1a", 0.9102, 0.498, 0.7242]], "relaxed_in": "r²SCAN+U (U = 2.3 eV on Co and 1 eV on V)", "starting_structure": "a calculated one from the Materials Project"}, "values": {"band_gap_eV": 1.55, "gap_type": "indirect", "valence_top_at": "zone-boundary point k = (0, 0.5, 0.5)", "conduction_bottom_at": "zone-boundary point k = (0.5, 0.5, 0.5)", "least_direct_gap_eV": 1.73, "least_direct_gap_at": "zone-boundary point k = (0, 0.5, 0.5)", "sizes_of_the_largest_moments_within_atomic_spheres_μB": {"Co": 2.58, "V": 1.53}}, "ground_state": {"method": "r²SCAN+U", "program": "dft", "energy_above_hull_meV_per_atom": 46, "band_gap_eV": 0.31, "magnetic_order": "ferrimagnetic"}, "notes_on_the_results": {"notes": ["Both edges belong to the majority spin.", "The remaining notes are on the crystal's structure and ground state.", "The crystal's structure is within 0.1 Å of space group Pm.", "The crystal's relaxation began in space group Pm with 24 atoms in the primitive cell, and didn't keep that symmetry."]}, "run_times": {"this_property": ["HSE06 single point with band energies (24 atoms, 30 k-points, bands at 7 k-points, spin-polarised): 2.5 min on 16 vCPUs (AMD EPYC)."]}}